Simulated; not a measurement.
{"series": "Lone atoms going under Pd(111)", "what_changes": "the guest", "about": "These values are gathered from the members' own records, and the series may have further members that aren't given here. A pair of members is compared in the methods that have both. The methods disagree on it if two put it in opposite orders, each by more than any stated margin, and it's otherwise too close to tell if one is within that margin. Signs are counted likewise. A percentage is null where the mean size is within the margin. Agreement between methods doesn't show that they're right.", "quantities": [{"quantity": "the shallow state's energy over that on the face, in eV", "methods_and_checks": ["Plane-wave PAW DFT in VASP 6.6.1, with its usual datasets at 450 eV. rev-vdW-DF2 made the structures, from the proposals of the learned potential PET-MAD. RPBE, BEEF-vdW and r²SCAN+rVV10 are single points on those, with all lengths scaled to each one's own lattice. The face is an ideal one, in a small cell with no other defect, and energies are electronic unless they say otherwise. The shallow zone is the first 2 to 3 Å under the face, and the deep one the next as many. The values are for one atom going under, while any others stay on the face. Our check against measurements, mostly quoted ones, had only lone atoms in pure metals, with no halogen and only two on a lattice site. It added the interstitials' zero-point energies. For the deepest H's energy against the enthalpy of solution in the bulk, in 14 cases (H), rev-vdW-DF2 was off by a mean 0.11 eV (24% of their mean size), and by 21% in the changes between them, which met our mark. The first figure is 42% in RPBE, 52% in BEEF-vdW and 23% in r²SCAN+rVV10. For the face's state against the deepest, beside the enthalpy of segregation, in 15 cases (C, S, Si and H), rev-vdW-DF2 was off by a mean 0.29 eV (23% of their mean size), and by 56% in the changes between them, which missed our mark. The first figure is 25% in RPBE, 25% in BEEF-vdW and 30% in r²SCAN+rVV10. Those on a lattice site were off by 0.70 eV (50%) and 0.75 eV (79%), against measurements that we had marked beforehand as weak. For the barriers against measured ones, most of which are of diffusion in the bulk and were set beside the inner hop's, in 15 cases (C, H, N and O), rev-vdW-DF2 was off by a mean 0.24 eV (18% of their mean size), and by 34% in the changes between them, which missed our mark. The first figure is 17% in RPBE, 19% in BEEF-vdW and 19% in r²SCAN+rVV10."], "members": [{"member": "H", "rev-vdW-DF2": 0.4, "RPBE": 0.34, "BEEF-vdW": 0.33, "r²SCAN+rVV10": 0.42}, {"member": "C", "rev-vdW-DF2": -0.67, "RPBE": -0.61, "BEEF-vdW": -0.66, "r²SCAN+rVV10": -0.68}, {"member": "O", "rev-vdW-DF2": 2.0, "RPBE": 1.93, "BEEF-vdW": 1.72, "r²SCAN+rVV10": 2.0}, {"member": "P", "rev-vdW-DF2": -0.1, "RPBE": -0.38, "BEEF-vdW": -0.44, "r²SCAN+rVV10": -0.25}, {"member": "S", "note": "The shallow state has one of the film's atoms 1.4 Å off its site, so its energy includes that rearrangement.", "rev-vdW-DF2": 1.28, "RPBE": 1.14, "BEEF-vdW": 1.03, "r²SCAN+rVV10": 1.28}], "agreement": {"margin": 0.05, "all methods": {"on_each_member's_sign": {"agree": 5, "disagree": 0}, "on_each_pair's_order": {"agree": 10, "disagree": 0}}, "RPBE against rev-vdW-DF2": {"on_each_member's_sign": {"agree": 5, "disagree": 0}, "on_each_pair's_order": {"agree": 10, "disagree": 0}, "mean_difference": -0.098, "mean_absolute_difference_as_percent_of_the_mean_size": 13.7, "mean_absolute_difference_in_changes_between_members_as_percent_of_their_mean_size": 11.3}, "BEEF-vdW against rev-vdW-DF2": {"on_each_member's_sign": {"agree": 5, "disagree": 0}, "on_each_pair's_order": {"agree": 10, "disagree": 0}, "mean_difference": -0.186, "mean_absolute_difference_as_percent_of_the_mean_size": 21.3, "mean_absolute_difference_in_changes_between_members_as_percent_of_their_mean_size": 13.5}, "r²SCAN+rVV10 against rev-vdW-DF2": {"on_each_member's_sign": {"agree": 5, "disagree": 0}, "on_each_pair's_order": {"agree": 10, "disagree": 0}, "mean_difference": -0.028, "mean_absolute_difference_as_percent_of_the_mean_size": 4.0, "mean_absolute_difference_in_changes_between_members_as_percent_of_their_mean_size": 5.2}}}, {"quantity": "the deep state's energy over that on the face, in eV", "methods_and_checks": ["Plane-wave PAW DFT in VASP 6.6.1, with its usual datasets at 450 eV. rev-vdW-DF2 made the structures, from the proposals of the learned potential PET-MAD. RPBE, BEEF-vdW and r²SCAN+rVV10 are single points on those, with all lengths scaled to each one's own lattice. The face is an ideal one, in a small cell with no other defect, and energies are electronic unless they say otherwise. The shallow zone is the first 2 to 3 Å under the face, and the deep one the next as many. The values are for one atom going under, while any others stay on the face. Our check against measurements, mostly quoted ones, had only lone atoms in pure metals, with no halogen and only two on a lattice site. It added the interstitials' zero-point energies. For the deepest H's energy against the enthalpy of solution in the bulk, in 14 cases (H), rev-vdW-DF2 was off by a mean 0.11 eV (24% of their mean size), and by 21% in the changes between them, which met our mark. The first figure is 42% in RPBE, 52% in BEEF-vdW and 23% in r²SCAN+rVV10. For the face's state against the deepest, beside the enthalpy of segregation, in 15 cases (C, S, Si and H), rev-vdW-DF2 was off by a mean 0.29 eV (23% of their mean size), and by 56% in the changes between them, which missed our mark. The first figure is 25% in RPBE, 25% in BEEF-vdW and 30% in r²SCAN+rVV10. Those on a lattice site were off by 0.70 eV (50%) and 0.75 eV (79%), against measurements that we had marked beforehand as weak. For the barriers against measured ones, most of which are of diffusion in the bulk and were set beside the inner hop's, in 15 cases (C, H, N and O), rev-vdW-DF2 was off by a mean 0.24 eV (18% of their mean size), and by 34% in the changes between them, which missed our mark. The first figure is 17% in RPBE, 19% in BEEF-vdW and 19% in r²SCAN+rVV10."], "members": [{"member": "H", "rev-vdW-DF2": 0.54, "RPBE": 0.49, "BEEF-vdW": 0.46, "r²SCAN+rVV10": 0.6}, {"member": "C", "rev-vdW-DF2": -0.37, "RPBE": -0.36, "BEEF-vdW": -0.44, "r²SCAN+rVV10": -0.36}, {"member": "O", "rev-vdW-DF2": 2.08, "RPBE": 1.98, "BEEF-vdW": 1.81, "r²SCAN+rVV10": 2.06}, {"member": "F", "note": "The deep state has one of the film's atoms 1.5 Å off its site, so its energy includes that rearrangement.", "rev-vdW-DF2": 2.98, "RPBE": 2.79, "BEEF-vdW": 2.61, "r²SCAN+rVV10": 2.95}, {"member": "Si", "note": "The deep state isn't the lowest that was found. A structure with one of the film's atoms moved by over 1.5 Å lies 0.41 eV lower, in rev-vdW-DF2 on the structures' mesh, and such structures weren't sought for themselves.", "rev-vdW-DF2": 0.72, "RPBE": 0.15, "BEEF-vdW": 0.09, "r²SCAN+rVV10": 0.57}, {"member": "P", "rev-vdW-DF2": 0.86, "RPBE": 0.39, "BEEF-vdW": 0.28, "r²SCAN+rVV10": 0.71}, {"member": "S", "note": "The shallow state has one of the film's atoms 1.4 Å off its site, so its energy includes that rearrangement.", "rev-vdW-DF2": 2.27, "RPBE": 1.86, "BEEF-vdW": 1.75, "r²SCAN+rVV10": 2.18}], "agreement": {"margin": 0.05, "all methods": {"on_each_member's_sign": {"agree": 7, "disagree": 0}, "on_each_pair's_order": {"agree": 18, "disagree": 3}}, "RPBE against rev-vdW-DF2": {"on_each_member's_sign": {"agree": 7, "disagree": 0}, "on_each_pair's_order": {"agree": 18, "disagree": 3}, "mean_difference": -0.254, "mean_absolute_difference_as_percent_of_the_mean_size": 18.3, "mean_absolute_difference_in_changes_between_members_as_percent_of_their_mean_size": 19.4}, "BEEF-vdW against rev-vdW-DF2": {"on_each_member's_sign": {"agree": 7, "disagree": 0}, "on_each_pair's_order": {"agree": 18, "disagree": 3}, "mean_difference": -0.36, "mean_absolute_difference_as_percent_of_the_mean_size": 25.7, "mean_absolute_difference_in_changes_between_members_as_percent_of_their_mean_size": 19.7}, "r²SCAN+rVV10 against rev-vdW-DF2": {"on_each_member's_sign": {"agree": 7, "disagree": 0}, "on_each_pair's_order": {"agree": 20, "disagree": 0, "too_close_to_tell": 1}, "mean_difference": -0.0529, "mean_absolute_difference_as_percent_of_the_mean_size": 5.2, "mean_absolute_difference_in_changes_between_members_as_percent_of_their_mean_size": 6.9}}}, {"quantity": "the barrier from the face to the shallow state, in eV", "methods_and_checks": ["Plane-wave PAW DFT in VASP 6.6.1, with its usual datasets at 450 eV. rev-vdW-DF2 made the structures, from the proposals of the learned potential PET-MAD. RPBE, BEEF-vdW and r²SCAN+rVV10 are single points on those, with all lengths scaled to each one's own lattice. The face is an ideal one, in a small cell with no other defect, and energies are electronic unless they say otherwise. The shallow zone is the first 2 to 3 Å under the face, and the deep one the next as many. The values are for one atom going under, while any others stay on the face. Our check against measurements, mostly quoted ones, had only lone atoms in pure metals, with no halogen and only two on a lattice site. It added the interstitials' zero-point energies. For the deepest H's energy against the enthalpy of solution in the bulk, in 14 cases (H), rev-vdW-DF2 was off by a mean 0.11 eV (24% of their mean size), and by 21% in the changes between them, which met our mark. The first figure is 42% in RPBE, 52% in BEEF-vdW and 23% in r²SCAN+rVV10. For the face's state against the deepest, beside the enthalpy of segregation, in 15 cases (C, S, Si and H), rev-vdW-DF2 was off by a mean 0.29 eV (23% of their mean size), and by 56% in the changes between them, which missed our mark. The first figure is 25% in RPBE, 25% in BEEF-vdW and 30% in r²SCAN+rVV10. Those on a lattice site were off by 0.70 eV (50%) and 0.75 eV (79%), against measurements that we had marked beforehand as weak. For the barriers against measured ones, most of which are of diffusion in the bulk and were set beside the inner hop's, in 15 cases (C, H, N and O), rev-vdW-DF2 was off by a mean 0.24 eV (18% of their mean size), and by 34% in the changes between them, which missed our mark. The first figure is 17% in RPBE, 19% in BEEF-vdW and 19% in r²SCAN+rVV10."], "members": [{"member": "H", "rev-vdW-DF2": 0.41, "RPBE": 0.34, "BEEF-vdW": 0.33, "r²SCAN+rVV10": 0.42}, {"member": "C", "rev-vdW-DF2": 0.28, "RPBE": 0.19, "BEEF-vdW": 0.19, "r²SCAN+rVV10": 0.27}, {"member": "O", "rev-vdW-DF2": 2.29, "RPBE": 2.23, "BEEF-vdW": 1.98, "r²SCAN+rVV10": 2.33}, {"member": "P", "rev-vdW-DF2": 1.09, "RPBE": 0.85, "BEEF-vdW": 0.88, "r²SCAN+rVV10": 1.06}, {"member": "S", "note": "The shallow state has one of the film's atoms 1.4 Å off its site, so its energy includes that rearrangement.", "rev-vdW-DF2": 1.7, "RPBE": 1.47, "BEEF-vdW": 1.42, "r²SCAN+rVV10": 1.71}], "agreement": {"margin": 0.05, "all methods": {"on_each_member's_sign": {"agree": 5, "disagree": 0}, "on_each_pair's_order": {"agree": 10, "disagree": 0}}, "RPBE against rev-vdW-DF2": {"on_each_member's_sign": {"agree": 5, "disagree": 0}, "on_each_pair's_order": {"agree": 10, "disagree": 0}, "mean_difference": -0.138, "mean_absolute_difference_as_percent_of_the_mean_size": 12.0, "mean_absolute_difference_in_changes_between_members_as_percent_of_their_mean_size": 9.8}, "BEEF-vdW against rev-vdW-DF2": {"on_each_member's_sign": {"agree": 5, "disagree": 0}, "on_each_pair's_order": {"agree": 10, "disagree": 0}, "mean_difference": -0.194, "mean_absolute_difference_as_percent_of_the_mean_size": 16.8, "mean_absolute_difference_in_changes_between_members_as_percent_of_their_mean_size": 12.2}, "r²SCAN+rVV10 against rev-vdW-DF2": {"on_each_member's_sign": {"agree": 5, "disagree": 0}, "on_each_pair's_order": {"agree": 10, "disagree": 0}, "mean_difference": 0.004, "mean_absolute_difference_as_percent_of_the_mean_size": 1.7, "mean_absolute_difference_in_changes_between_members_as_percent_of_their_mean_size": 3.0}}}, {"quantity": "the barrier from the shallow state to the deep state, in eV", "methods_and_checks": ["Plane-wave PAW DFT in VASP 6.6.1, with its usual datasets at 450 eV. rev-vdW-DF2 made the structures, from the proposals of the learned potential PET-MAD. RPBE, BEEF-vdW and r²SCAN+rVV10 are single points on those, with all lengths scaled to each one's own lattice. The face is an ideal one, in a small cell with no other defect, and energies are electronic unless they say otherwise. The shallow zone is the first 2 to 3 Å under the face, and the deep one the next as many. The values are for one atom going under, while any others stay on the face. Our check against measurements, mostly quoted ones, had only lone atoms in pure metals, with no halogen and only two on a lattice site. It added the interstitials' zero-point energies. For the deepest H's energy against the enthalpy of solution in the bulk, in 14 cases (H), rev-vdW-DF2 was off by a mean 0.11 eV (24% of their mean size), and by 21% in the changes between them, which met our mark. The first figure is 42% in RPBE, 52% in BEEF-vdW and 23% in r²SCAN+rVV10. For the face's state against the deepest, beside the enthalpy of segregation, in 15 cases (C, S, Si and H), rev-vdW-DF2 was off by a mean 0.29 eV (23% of their mean size), and by 56% in the changes between them, which missed our mark. The first figure is 25% in RPBE, 25% in BEEF-vdW and 30% in r²SCAN+rVV10. Those on a lattice site were off by 0.70 eV (50%) and 0.75 eV (79%), against measurements that we had marked beforehand as weak. For the barriers against measured ones, most of which are of diffusion in the bulk and were set beside the inner hop's, in 15 cases (C, H, N and O), rev-vdW-DF2 was off by a mean 0.24 eV (18% of their mean size), and by 34% in the changes between them, which missed our mark. The first figure is 17% in RPBE, 19% in BEEF-vdW and 19% in r²SCAN+rVV10."], "members": [{"member": "H", "rev-vdW-DF2": 0.33, "RPBE": 0.28, "BEEF-vdW": 0.26, "r²SCAN+rVV10": 0.33}, {"member": "C", "rev-vdW-DF2": 1.76, "RPBE": 1.55, "BEEF-vdW": 1.5, "r²SCAN+rVV10": 1.79}, {"member": "P", "rev-vdW-DF2": 3.26, "RPBE": 2.87, "BEEF-vdW": 2.8, "r²SCAN+rVV10": 3.36}, {"member": "S", "note": "The shallow state has one of the film's atoms 1.4 Å off its site, so its energy includes that rearrangement.", "rev-vdW-DF2": 1.64, "RPBE": 1.35, "BEEF-vdW": 1.38, "r²SCAN+rVV10": 1.68}], "agreement": {"margin": 0.05, "all methods": {"on_each_member's_sign": {"agree": 4, "disagree": 0}, "on_each_pair's_order": {"agree": 6, "disagree": 0}}, "RPBE against rev-vdW-DF2": {"on_each_member's_sign": {"agree": 4, "disagree": 0}, "on_each_pair's_order": {"agree": 6, "disagree": 0}, "mean_difference": -0.235, "mean_absolute_difference_as_percent_of_the_mean_size": 13.4, "mean_absolute_difference_in_changes_between_members_as_percent_of_their_mean_size": 12.3}, "BEEF-vdW against rev-vdW-DF2": {"on_each_member's_sign": {"agree": 4, "disagree": 0}, "on_each_pair's_order": {"agree": 6, "disagree": 0}, "mean_difference": -0.263, "mean_absolute_difference_as_percent_of_the_mean_size": 15.0, "mean_absolute_difference_in_changes_between_members_as_percent_of_their_mean_size": 13.1}, "r²SCAN+rVV10 against rev-vdW-DF2": {"on_each_member's_sign": {"agree": 4, "disagree": 0}, "on_each_pair's_order": {"agree": 6, "disagree": 0}, "mean_difference": 0.0425, "mean_absolute_difference_as_percent_of_the_mean_size": 2.4, "mean_absolute_difference_in_changes_between_members_as_percent_of_their_mean_size": 3.5}}}]}